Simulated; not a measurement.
{"formula": "C24H20BNa", "space_group": "I-42m", "property": "refractive index and optical absorption", "method": {"name": "r²SCAN+rVV10 by independent particles, moved to HSE06's gap, without excitons, local fields, phonons or spin–orbit coupling", "program": "dft", "known_error": "In our tests on 54 crystals with direct gaps over 1.2 eV, it missed the refractive index measured below the gap by 3% on average, while Abbe numbers were about a quarter too high, and absorption near the edge was often only half the measured."}, "notes": ["Local fields would lower the index and the absorption most for light polarised perpendicular to its chains.", "Coordinates of k are in the reciprocal axes of the conventional cell.", "The remaining notes are on the crystal's structure and ground state.", "The gap in r²SCAN+rVV10 is typically 20 to 30% too narrow, by our tests."], "structure": {"cell": {"a": 11.332, "c": 7.126}, "sites": [["Na", "2a", 0, 0, 0], ["B", "2b", 0, 0, 0.5], ["C", "8i", 0.0804, 0.0804, 0.3584], ["C", "8i", 0.2149, 0.2149, 0.0976], ["C", "16j", 0.0402, 0.1891, 0.2876], ["C", "16j", 0.1063, 0.2557, 0.1613], ["H", "8i", 0.2337, 0.2337, 0.499], ["H", "16j", 0.0445, 0.2231, 0.6661], ["H", "16j", 0.0732, 0.3401, 0.1123]], "relaxed_in": "r²SCAN+rVV10", "starting_structure": "a measured one from the Crystallography Open Database"}, "values": {"refractive_index_at_long_wavelengths": 1.78, "electronic_permittivity": 3.16, "refractive_index_at_589_nm": 1.83, "refractive_index_at_589_nm_by_polarisation": {"across c": 1.88, "along c": 1.72}, "birefringence_at_long_wavelengths": 0.134, "birefringence_at_589_nm": 0.152, "abbe_number": 22, "onset_of_direct_absorption_at_1_per_μm_eV": 4.85, "onset_above_band_gap_eV": 0.14, "onset_of_direct_absorption_at_10_per_μm_eV": 4.9, "direct_absorption_at_589_nm_per_μm": 0, "efficiency_of_an_ideal_solar_cell_0.5_μm_thick_by_direct_absorption_percent": 0.0}, "ground_state": {"method": "r²SCAN+rVV10", "program": "dft", "energy_above_hull_meV_per_atom": 142, "magnetic_order": "none"}, "notes_on_the_results": {"notes": ["Every transition is moved up by 0.76 eV, which makes the least direct gap 4.83 eV, as in HSE06. The band gap in HSE06 is 4.71 eV, and without phonons nothing is absorbed between the two.", "The transition across r²SCAN+rVV10's least direct gap, at a point near k = (0.67, 0.33, 0), is weak: its Kane energy 2|p|²/m is 0.05 eV, as a mean over polarisations (0.07 across c and 0.00 along c). The first transition at that point whose mean Kane energy is 1 eV or more lies 0.40 eV higher. But absorption is strong just above that gap, so the transition across the least direct gap doesn't describe the edge.", "The polarisations' onsets lie close together: their spread, from where one reaches 1 per μm to where all do, is 0.02 eV.", "Up to 12 eV, the mean ε₂, smoothed, has peaks of 5.3 at 5.4 eV, 6.5 at 6.1 eV and 1.9 at 10.6 eV.", "The onsets share the error of HSE06's gap. In our tests on crystals other than halides to which it gave 4 to 6 eV, HSE06 missed 14 measured band gaps by 0.4 eV on average, nearly always too narrow, and 28 edges of absorption by as much, either way.", "The remaining notes are on the crystal's structure and ground state.", "Its volume ends 7% smaller than in the measured structure from which it began. The calculation leaves out thermal and zero-point expansion."]}, "run_times": {"this_property": ["HSE06 single point with band energies (46 atoms, 3×3×3 k-mesh, bands at 8 k-points): 70 s on 16 vCPUs (AMD EPYC).", "r²SCAN+rVV10 single point with independent-particle optics, 2 runs (46 atoms, 45 k-points): 19 s (1 k-point for the optics, 70 empty bands) and 94 s (111 empty bands) on 16 vCPUs (AMD EPYC).", "Together these used 49 vCPU-minutes."]}}